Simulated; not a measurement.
{"material": "Ge/Hg₀.₁₈₇₅Zn₀.₁₈₇₅Mg₀.₆₂₅S₀.₆₂₅Se₀.₃₇₅ on GaAs(110)", "family": "junctions between semiconductors of different families", "design": {"substrate": "GaAs", "face": "110", "first": "Ge", "second": "Hg0.1875Zn0.1875Mg0.625S0.625Se0.375"}, "junction": "Ge/Hg₀.₁₈₇₅Zn₀.₁₈₇₅Mg₀.₆₂₅S₀.₆₂₅Se₀.₃₇₅ on GaAs(110)", "substrate": "GaAs", "face": "110", "method": "VASP. Each layer is strained to the substrate's lattice and relaxed in r²SCAN+rVV10. Its band edges are HSE06's, plus the shift that spin–orbit coupling gives the valence edge in r²SCAN. A superlattice of the two, relaxed in r²SCAN, lines them up. An alloy's conduction edge is the centre of its lowest unfolded valley. Its valence edge comes from the centre of its cell's three top levels, split again by the standard three-band formula, with its parents' calculated splitting under this strain and the cell's own strength of spin–orbit coupling.", "check_against_measurements": {"summary": "Against 14 measured junctions between families, the barrier for holes missed by 0.38 eV on average and by up to 0.75. Ten have germanium or its tin alloy as one side, six of them from one laboratory, and all ten steps came out too large in size. Only two join a III–V to a II–VI, and both came out about 0.2 eV too small. The other two, with silicon and copper chloride, came out 0.6 eV too small, and silicon-rich layers were left out of these rules after that was seen. Ten were measured on (001), where the offset depends on the interface's make-up, and all were calculated on (110). Barriers for electrons missed by 0.34 on average, their changes were no better than predicting none, and the gaps weren't scored.", "properties": {"barrier for holes": {"bar": "missed, with values 0.38 eV off on average against a bar of 0.34, though its error in a change is 0.17 where predicting no change has 0.49", "least_change_taken_as_resolved": "0.65 eV"}}, "failed": {"barrier for electrons": "an error in a change of 0.34 eV, against a bar of 0.17 and 0.33 for predicting no change"}}, "limits": "The atoms are at rest and the interfaces abrupt. Each layer is taken as coherent and uniform, whether or not it could be grown so. This method's gaps are mostly too small, by up to about 0.3 eV in cubic III–V compounds, 0.5 in cubic II–VI ones and 0.9 in ZnO, so it can close a narrow gap that is really open. Real interfaces between families mix and dope each other, which is left out. Against the centre of the top levels in cells of 256 atoms, in r²SCAN without spin–orbit coupling, an alloy's valence edge was mostly within 0.04 eV, but up to 0.12 too low in alloys of very unlike anions, whose highest, partly localised level lay up to 0.18 above it. The small cell also mixes the valleys, so the conduction edge can lie 0.3 eV above the cell's lowest level, and is then uncertain by about 0.1.", "definition": "A barrier is the step in energy that a carrier meets in passing from the first layer into the second, as the mean of the superlattice's two interfaces. For electrons it is the second layer's conduction edge less the first's, and for holes the first layer's valence edge less the second's.", "barriers_eV": {"HSE06": {"electrons": -0.14, "holes": 2.055}, "HSE06 with spin–orbit coupling": {"electrons": -0.14, "holes": 2.102}}, "alignment_as_calculated": "of type II, with electrons in the second layer and holes in the first, whose edges lie 0.57 eV apart (within the method's error of touching), though its smaller barrier is near enough to zero for the method's error to change the type", "first_layer": {"material": "Ge", "cell": "four atoms", "unstrained_a_by_Vegards_law_A": 5.65, "mean_strain_in_plane_percent": 0.02, "strain_along_growth_axis_percent": 0.04, "mean_tensile_stress_in_plane_GPa": -0.0, "mean_bond_lengths_A": {"Ge–Ge": 2.447}, "band_gap_eV": {"HSE06": 0.806, "HSE06 with spin–orbit coupling": 0.711}, "HSE06_valleys_above_conduction_edge_eV": {"L": [0.0, 0.0, -0.0, -0.0], "Γ": [0.08], "Δ": [0.24, 0.24, 0.24], "X": [0.44, 0.44, 0.44]}, "r2SCAN_splitting_of_top_two_valence_bands_eV": 0.002, "structure_before_relaxing": {"cell_A": [[3.996, 0.0, 0.0], [0.0, 5.651, 0.0], [0.0, 0.0, 3.995]], "symbols": ["Ge", "Ge", "Ge", "Ge"], "positions_A": [[0.0, 0.0, 0.999], [0.0, 1.413, 2.996], [1.998, 2.826, 2.996], [1.998, 4.238, 0.999]]}, "structure_after_relaxing": {"cell_A": [[3.996, 0.0, 0.0], [0.0, 5.651, 0.0], [0.0, 0.0, 3.997]], "symbols": ["Ge", "Ge", "Ge", "Ge"], "positions_A": [[0.0, 0.0, 0.999], [-0.0, 1.413, 2.998], [1.998, 2.826, 2.998], [1.998, 4.238, 0.999]]}}, "second_layer": {"material": "Hg0.1875Zn0.1875Mg0.625S0.625Se0.375", "cell": "one special quasirandom structure of 32 atoms", "unstrained_a_by_Vegards_law_A": 5.749, "mean_strain_in_plane_percent": -1.7, "strain_along_growth_axis_percent": 1.59, "mean_tensile_stress_in_plane_GPa": -1.4, "mean_bond_lengths_A": {"Hg–S": 2.552, "Hg–Se": 2.63, "Mg–S": 2.436, "Mg–Se": 2.538, "Zn–S": 2.349, "Zn–Se": 2.445}, "band_gap_eV": {"HSE06": 2.722, "HSE06 with spin–orbit coupling": 2.673}, "HSE06_valleys_above_conduction_edge_eV": {"Γ": [0.0], "X": [1.4, 1.41, 1.33], "Δ": [1.54, 1.57, 1.47], "L": [1.81, 1.83, 1.66, 1.61]}, "splitting_of_top_two_valence_bands_from_its_parents_under_this_strain_eV": 0.089, "small_cells_own_highest_level_above_the_valence_edge_eV": 0.095, "structure_before_relaxing": {"cell_A": [[7.992, 0.0, 0.0], [0.0, 11.302, 0.0], [0.0, 0.0, 8.215]], "symbols": ["Zn", "S", "Hg", "S", "Mg", "Se", "Hg", "S", "Zn", "S", "Hg", "Se", "Mg", "S", "Zn", "S", "Mg", "Se", "Mg", "S", "Mg", "Se", "Mg", "S", "Mg", "S", "Mg", "Se", "Mg", "Se", "Mg", "S"], "positions_A": [[0.0, 0.0, 1.027], [0.0, 1.413, 3.08], [1.998, 2.826, 3.08], [1.998, 4.238, 1.027], [0.0, 0.0, 5.134], [0.0, 1.413, 7.188], [1.998, 2.826, 7.188], [1.998, 4.238, 5.134], [0.0, 5.651, 1.027], [0.0, 7.064, 3.08], [1.998, 8.476, 3.08], [1.998, 9.889, 1.027], [0.0, 5.651, 5.134], [0.0, 7.064, 7.188], [1.998, 8.476, 7.188], [1.998, 9.889, 5.134], [3.996, 0.0, 1.027], [3.996, 1.413, 3.08], [5.994, 2.826, 3.08], [5.994, 4.238, 1.027], [3.996, 0.0, 5.134], [3.996, 1.413, 7.188], [5.994, 2.826, 7.188], [5.994, 4.238, 5.134], [3.996, 5.651, 1.027], [3.996, 7.064, 3.08], [5.994, 8.476, 3.08], [5.994, 9.889, 1.027], [3.996, 5.651, 5.134], [3.996, 7.064, 7.188], [5.994, 8.476, 7.188], [5.994, 9.889, 5.134]]}, "structure_after_relaxing": {"cell_A": [[7.992, 0.0, 0.0], [0.0, 11.302, 0.0], [0.0, 0.0, 8.26]], "symbols": ["Zn", "S", "Hg", "S", "Mg", "Se", "Hg", "S", "Zn", "S", "Hg", "Se", "Mg", "S", "Zn", "S", "Mg", "Se", "Mg", "S", "Mg", "Se", "Mg", "S", "Mg", "S", "Mg", "Se", "Mg", "Se", "Mg", "S"], "positions_A": [[-0.036, 0.033, 1.074], [-0.066, 1.277, 3.05], [1.915, 2.879, 3.062], [1.903, 4.442, 1.053], [-0.001, -0.082, 5.103], [-0.085, 1.314, 7.254], [1.954, 2.964, 7.239], [1.986, 4.376, 5.125], [-0.04, 5.724, 1.016], [-0.087, 6.928, 3.036], [1.965, 8.449, 3.108], [1.921, 9.889, 0.907], [0.002, 5.73, 5.163], [0.04, 7.007, 7.276], [1.912, 8.411, 7.195], [1.967, 9.799, 5.297], [3.997, 0.029, 1.032], [4.074, 1.372, 3.161], [6.108, 2.912, 3.09], [6.058, 4.319, 1.05], [3.996, -0.142, 5.218], [4.091, 1.43, 7.208], [6.05, 3.023, 7.233], [6.06, 4.258, 5.14], [4.0, 5.678, 1.087], [4.065, 6.985, 3.116], [6.0, 8.42, 3.148], [6.036, 9.847, 1.055], [4.046, 5.623, 5.108], [3.959, 7.07, 7.213], [6.089, 8.472, 7.188], [6.021, 9.792, 5.15]]}}, "superlattice_before_relaxing": {"cell_A": [[7.992, 0.0, 0.0], [0.0, 11.302, 0.0], [0.0, 0.0, 32.507]], "symbols": ["Ge", "Ge", "Ge", "Ge", "Ge", "Ge", "Ge", "Ge", "Ge", "Ge", "Ge", "Ge", "Ge", "Ge", "Ge", "Ge", "Ge", "Ge", "Ge", "Ge", "Ge", "Ge", "Ge", "Ge", "Ge", "Ge", "Ge", "Ge", "Ge", "Ge", "Ge", "Ge", "Ge", "Ge", "Ge", "Ge", "Ge", "Ge", "Ge", "Ge", "Ge", "Ge", "Ge", "Ge", "Ge", "Ge", "Ge", "Ge", "Ge", "Ge", "Ge", "Ge", "Ge", "Ge", "Ge", "Ge", "Ge", "Ge", "Ge", "Ge", "Ge", "Ge", "Ge", "Ge", "Zn", "S", "Hg", "S", "Mg", "Se", "Hg", "S", "Zn", "S", "Hg", "Se", "Mg", "S", "Zn", "S", "Mg", "Se", "Mg", "S", "Mg", "Se", "Mg", "S", "Mg", "S", "Mg", "Se", "Mg", "Se", "Mg", "S", "Zn", "S", "Hg", "S", "Mg", "Se", "Hg", "S", "Zn", "S", "Hg", "Se", "Mg", "S", "Zn", "S", "Mg", "Se", "Mg", "S", "Mg", "Se", "Mg", "S", "Mg", "S", "Mg", "Se", "Mg", "Se", "Mg", "S"], "positions_A": [[0.0, 0.0, 0.999], [0.0, 1.413, 2.998], [1.998, 2.826, 2.998], [1.998, 4.238, 0.999], [0.0, 0.0, 4.996], [0.0, 1.413, 6.994], [1.998, 2.826, 6.994], [1.998, 4.238, 4.996], [0.0, 0.0, 8.993], [0.0, 1.413, 10.991], [1.998, 2.826, 10.991], [1.998, 4.238, 8.993], [0.0, 0.0, 12.99], [0.0, 1.413, 14.988], [1.998, 2.826, 14.988], [1.998, 4.238, 12.99], [0.0, 5.651, 0.999], [0.0, 7.064, 2.998], [1.998, 8.477, 2.998], [1.998, 9.889, 0.999], [0.0, 5.651, 4.996], [0.0, 7.064, 6.994], [1.998, 8.477, 6.994], [1.998, 9.889, 4.996], [0.0, 5.651, 8.993], [0.0, 7.064, 10.991], [1.998, 8.477, 10.991], [1.998, 9.889, 8.993], [0.0, 5.651, 12.99], [0.0, 7.064, 14.988], [1.998, 8.477, 14.988], [1.998, 9.889, 12.99], [3.996, 0.0, 0.999], [3.996, 1.413, 2.998], [5.994, 2.826, 2.998], [5.994, 4.238, 0.999], [3.996, 0.0, 4.996], [3.996, 1.413, 6.994], [5.994, 2.826, 6.994], [5.994, 4.238, 4.996], [3.996, 0.0, 8.993], [3.996, 1.413, 10.991], [5.994, 2.826, 10.991], [5.994, 4.238, 8.993], [3.996, 0.0, 12.99], [3.996, 1.413, 14.988], [5.994, 2.826, 14.988], [5.994, 4.238, 12.99], [3.996, 5.651, 0.999], [3.996, 7.064, 2.998], [5.994, 8.477, 2.998], [5.994, 9.889, 0.999], [3.996, 5.651, 4.996], [3.996, 7.064, 6.994], [5.994, 8.477, 6.994], [5.994, 9.889, 4.996], [3.996, 5.651, 8.993], [3.996, 7.064, 10.991], [5.994, 8.477, 10.991], [5.994, 9.889, 8.993], [3.996, 5.651, 12.99], [3.996, 7.064, 14.988], [5.994, 8.477, 14.988], [5.994, 9.889, 12.99], [7.956, 0.033, 17.062], [7.926, 1.277, 19.038], [1.915, 2.879, 19.05], [1.903, 4.442, 17.04], [7.991, 11.22, 21.09], [7.907, 1.314, 23.242], [1.954, 2.964, 23.227], [1.986, 4.376, 21.112], [7.952, 5.724, 17.003], [7.905, 6.928, 19.023], [1.965, 8.449, 19.095], [1.921, 9.889, 16.894], [0.002, 5.73, 21.15], [0.04, 7.007, 23.263], [1.912, 8.411, 23.182], [1.967, 9.799, 21.284], [3.997, 0.029, 17.02], [4.074, 1.372, 19.149], [6.108, 2.912, 19.078], [6.058, 4.319, 17.037], [3.996, 11.16, 21.206], [4.091, 1.43, 23.195], [6.05, 3.023, 23.221], [6.06, 4.258, 21.128], [4.0, 5.678, 17.075], [4.065, 6.985, 19.103], [6.0, 8.42, 19.135], [6.036, 9.847, 17.043], [4.046, 5.623, 21.096], [3.959, 7.07, 23.201], [6.089, 8.472, 23.175], [6.021, 9.792, 21.138], [7.956, 0.033, 25.322], [7.926, 1.277, 27.298], [1.915, 2.879, 27.31], [1.903, 4.442, 25.3], [7.991, 11.22, 29.35], [7.907, 1.314, 31.502], [1.954, 2.964, 31.486], [1.986, 4.376, 29.372], [7.952, 5.724, 25.263], [7.905, 6.928, 27.283], [1.965, 8.449, 27.355], [1.921, 9.889, 25.154], [0.002, 5.73, 29.41], [0.04, 7.007, 31.523], [1.912, 8.411, 31.442], [1.967, 9.799, 29.544], [3.997, 0.029, 25.28], [4.074, 1.372, 27.409], [6.108, 2.912, 27.338], [6.058, 4.319, 25.297], [3.996, 11.16, 29.465], [4.091, 1.43, 31.455], [6.05, 3.023, 31.48], [6.06, 4.258, 29.387], [4.0, 5.678, 25.335], [4.065, 6.985, 27.363], [6.0, 8.42, 27.395], [6.036, 9.847, 25.302], [4.046, 5.623, 29.356], [3.959, 7.07, 31.461], [6.089, 8.472, 31.435], [6.021, 9.792, 29.398]]}, "superlattice_after_relaxing": {"cell_A": [[7.992, 0.0, 0.0], [0.0, 11.302, 0.0], [0.0, 0.0, 32.507]], "symbols": ["Ge", "Ge", "Ge", "Ge", "Ge", "Ge", "Ge", "Ge", "Ge", "Ge", "Ge", "Ge", "Ge", "Ge", "Ge", "Ge", "Ge", "Ge", "Ge", "Ge", "Ge", "Ge", "Ge", "Ge", "Ge", "Ge", "Ge", "Ge", "Ge", "Ge", "Ge", "Ge", "Ge", "Ge", "Ge", "Ge", "Ge", "Ge", "Ge", "Ge", "Ge", "Ge", "Ge", "Ge", "Ge", "Ge", "Ge", "Ge", "Ge", "Ge", "Ge", "Ge", "Ge", "Ge", "Ge", "Ge", "Ge", "Ge", "Ge", "Ge", "Ge", "Ge", "Ge", "Ge", "Zn", "S", "Hg", "S", "Mg", "Se", "Hg", "S", "Zn", "S", "Hg", "Se", "Mg", "S", "Zn", "S", "Mg", "Se", "Mg", "S", "Mg", "Se", "Mg", "S", "Mg", "S", "Mg", "Se", "Mg", "Se", "Mg", "S", "Zn", "S", "Hg", "S", "Mg", "Se", "Hg", "S", "Zn", "S", "Hg", "Se", "Mg", "S", "Zn", "S", "Mg", "Se", "Mg", "S", "Mg", "Se", "Mg", "S", "Mg", "S", "Mg", "Se", "Mg", "Se", "Mg", "S"], "positions_A": [[-0.013, 0.052, 1.096], [-0.012, 1.651, 2.971], [1.994, 3.04, 3.08], [2.002, 4.513, 1.158], [-0.007, 0.244, 4.992], [-0.012, 1.652, 7.001], [1.983, 3.065, 7.052], [1.991, 4.462, 5.056], [-0.018, 0.233, 8.998], [-0.018, 1.64, 11.001], [1.984, 3.046, 11.024], [1.98, 4.481, 9.04], [-0.016, 0.246, 13.011], [-0.016, 1.539, 15.083], [1.97, 2.954, 14.907], [1.981, 4.493, 12.999], [-0.049, 5.818, 1.093], [-0.018, 7.339, 3.02], [1.995, 8.719, 3.021], [1.987, 9.96, 0.927], [-0.012, 5.866, 4.987], [-0.015, 7.294, 6.985], [1.983, 8.711, 7.008], [1.992, 10.132, 5.014], [-0.019, 5.894, 8.997], [-0.019, 7.314, 10.99], [1.985, 8.718, 11.014], [1.98, 10.123, 9.009], [-0.015, 5.891, 12.97], [-0.022, 7.131, 15.062], [1.976, 8.53, 14.875], [1.983, 10.139, 13.018], [4.004, 0.037, 1.095], [4.003, 1.647, 2.964], [5.995, 3.084, 2.979], [6.004, 4.338, 0.872], [3.988, 0.25, 4.991], [3.98, 1.655, 6.999], [5.981, 3.061, 7.023], [5.984, 4.451, 5.01], [3.979, 0.231, 8.988], [3.978, 1.629, 10.993], [5.971, 3.049, 11.027], [5.977, 4.475, 9.026], [3.976, 0.27, 13.025], [3.973, 1.573, 15.1], [5.984, 2.947, 14.925], [5.976, 4.496, 13.014], [4.063, 5.794, 1.139], [4.01, 7.337, 3.036], [5.992, 8.757, 3.053], [5.998, 9.95, 0.936], [3.991, 5.871, 5.002], [3.983, 7.297, 6.996], [5.98, 8.711, 7.025], [5.985, 10.142, 5.047], [3.98, 5.89, 8.999], [3.979, 7.299, 10.994], [5.97, 8.72, 11.024], [5.976, 10.123, 9.02], [3.977, 5.909, 13.0], [3.981, 7.153, 15.099], [5.98, 8.534, 14.869], [5.974, 10.147, 13.022], [7.955, 0.075, 16.986], [7.932, 1.085, 19.104], [1.943, 2.654, 18.989], [1.902, 4.197, 16.92], [7.995, 10.985, 21.104], [7.909, 1.086, 23.233], [1.969, 2.72, 23.172], [1.999, 4.148, 21.065], [7.953, 5.613, 16.942], [7.925, 6.665, 19.061], [1.977, 8.184, 19.098], [1.905, 9.82, 16.995], [0.01, 5.479, 21.184], [0.046, 6.785, 23.26], [1.914, 8.189, 23.169], [1.976, 9.571, 21.271], [4.018, -0.078, 17.061], [4.101, 1.165, 19.235], [6.12, 2.692, 19.084], [6.072, 4.103, 17.015], [4.018, 10.899, 21.232], [4.099, 1.178, 23.211], [6.042, 2.776, 23.198], [6.054, 4.041, 21.125], [4.013, 5.472, 17.068], [4.09, 6.745, 19.118], [6.037, 8.169, 19.079], [6.075, 9.743, 17.034], [4.044, 5.405, 21.125], [3.962, 6.85, 23.21], [6.091, 8.236, 23.141], [6.038, 9.54, 21.088], [7.964, -0.196, 25.313], [7.935, 1.066, 27.266], [1.94, 2.656, 27.262], [1.926, 4.207, 25.243], [8.01, 10.978, 29.284], [7.998, 1.169, 31.388], [1.986, 3.026, 31.693], [1.993, 4.117, 29.327], [7.973, 5.491, 25.254], [7.929, 6.675, 27.274], [1.991, 8.192, 27.303], [1.934, 9.669, 25.132], [0.03, 5.474, 29.404], [0.086, 6.918, 31.479], [1.927, 8.455, 31.544], [1.979, 9.568, 29.463], [4.016, -0.208, 25.3], [4.101, 1.15, 27.414], [6.121, 2.695, 27.258], [6.072, 4.094, 25.243], [4.01, 10.882, 29.422], [4.001, 1.179, 31.424], [6.007, 2.733, 31.326], [6.054, 4.047, 29.294], [4.022, 5.436, 25.327], [4.091, 6.736, 27.361], [6.031, 8.158, 27.322], [6.049, 9.612, 25.258], [4.021, 5.379, 29.362], [3.935, 6.947, 31.453], [6.087, 8.356, 31.405], [6.042, 9.554, 29.301]]}, "run_times": ["r²SCAN+rVV10 relaxation of a strained layer in VASP, 2 runs (4 to 32 atoms): 121 to 3,807 s each on 16 vCPUs (AMD EPYC).", "r²SCAN and HSE06 levels of a strained layer in VASP, 2 runs (4 to 32 atoms): 413 to 1,623 s each on 16 vCPUs (AMD EPYC).", "r²SCAN levels of a strained layer, without and with spin–orbit coupling, in VASP, 2 runs (4 to 32 atoms): 45 to 584 s each on 16 vCPUs (AMD EPYC).", "r²SCAN relaxation of the superlattice in VASP (128 atoms): 4,522 s on 60 vCPUs (AMD EPYC)."]}